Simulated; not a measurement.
{"formula": "KClO3", "space_group": "R3m", "property": "refractive index and optical absorption", "method": {"name": "r²SCAN by independent particles, moved to HSE06's gap, without excitons, local fields, phonons or spin–orbit coupling", "program": "dft", "known_error": "In our tests on 54 crystals with direct gaps over 1.2 eV, it missed the refractive index measured below the gap by 3% on average, while Abbe numbers were about a quarter too high, and absorption near the edge was often only half the measured."}, "notes": ["Local fields, which are strong in a molecule or a molecular ion, would lower the index most along its bonds, and can halve the birefringence.", "The onsets share the error of HSE06's gap. In our tests on 19 crystals other than halides to which it gave over 6 eV, HSE06 missed the measured gap, mostly an edge of absorption, by 0.65 eV on average, and was usually too narrow.", "Coordinates of k are in the reciprocal axes of the conventional cell.", "The remaining notes are on the crystal's structure and ground state.", "A real form can lie above another if it is made at high pressure or temperature. DFT can also misrank two forms, as r²SCAN puts rutile above anatase, and hcp Co above bcc.", "The gap in r²SCAN is typically 20 to 30% too narrow, by our tests."], "caution": "The crystal's structure or ground state is in some doubt; see the notes after the results.", "values": {"refractive_index_at_long_wavelengths": 1.61, "electronic_permittivity": 2.58, "refractive_index_at_589_nm": 1.62, "refractive_index_at_589_nm_by_polarisation": {"across c": 1.68, "along c": 1.5}, "birefringence_at_long_wavelengths": 0.169, "birefringence_at_589_nm": 0.178, "abbe_number": 56, "onset_of_direct_absorption_at_1_per_μm_eV": 6.75, "onset_above_band_gap_eV": 0.0, "onset_of_direct_absorption_at_10_per_μm_eV": 7.03, "direct_absorption_at_589_nm_per_μm": 0, "efficiency_of_an_ideal_solar_cell_0.5_μm_thick_by_direct_absorption_percent": 0.0}, "measured": ["Measured on KClO3 (monoclinic, P21/m): refractive index 1.409 (at 589 nm, lower of two listed indices).", "Measured on KClO3 (P21/m): size of the birefringence 0.115 (at 589 nm)."], "structure": {"cell": {"a": 5.74, "c": 8.521}, "sites": [["K", "3a", 0, 0, 0], ["Cl", "3a", 0, 0, 0.4857], ["O", "9b", 0.1392, 0.8608, 0.4189]], "relaxed_in": "r²SCAN", "starting_structure": "a calculated one from the Materials Project"}, "ground_state": {"method": "r²SCAN", "program": "dft", "energy_above_hull_meV_per_atom": 112, "magnetic_order": "none"}, "notes_on_the_results": {"notes": ["Every transition is moved up by 1.22 eV, which makes the least direct gap 6.75 eV, as in HSE06. That is also its band gap.", "The transition across r²SCAN's least direct gap, at the zone-boundary point k = (0, 0, 1.5), is allowed: its Kane energy 2|p|²/m is 2.86 eV, as a mean over polarisations (4.3 across c and 0.00 along c). That is summed over the 2 transitions within about 0.03 eV of the lowest.", "Some polarisation reaches 1 per μm at 6.75 eV, and at 7.11 eV all of them do, a spread of 0.36 eV. By axis, it is first reached at 6.75 eV across c and 7.11 eV along c.", "Up to 14 eV, the mean ε₂, smoothed by 0.1 eV, has peaks of 2.5 at 8.0 eV and 3.5 at 10.5 eV.", "The remaining notes are on the crystal's structure and ground state.", "Another structure of this formula, a measured one (COD 2106873) in space group P2_1/m, lies 7 meV per atom below the crystal."]}, "run_times": {"this_property": ["HSE06 single point with band energies (5 atoms, 80 k-points, bands at 1 k-point): 7 s on 16 vCPUs (AMD EPYC).", "r²SCAN single point with independent-particle optics (5 atoms, 200 k-points, 36 bands, k·p interpolation between the k-points): 14 s on 4 vCPUs (AMD EPYC).", "r²SCAN single point with independent-particle optics (5 atoms, 200 k-points, 1 k-point for the optics, 12 empty bands): 5 s on 4 vCPUs (AMD EPYC).", "Together these used 3.1 vCPU-minutes."]}}